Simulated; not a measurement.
{"formula": "NaScSnBr6", "space_group": "P-31c", "property": "Bader charges", "method": {"name": "r²SCAN+rVV10, with Bader's analysis of the density", "program": "our DFT code", "known_error": "In our tests on over 100 crystals, our DFT code's and VASP's mean charges of an element differed by 0.01 e in the median, and by about 0.3 e at most, in perchlorates, where our DFT code's match a calculation with all the electrons."}, "notes": ["A Bader charge is not an oxidation state: in a salt it's usually smaller, and in an alloy it also counts how the atoms share the space.", "Our own script averages the atoms' charges, and gives any maximum of the density on a bond between two like atoms of a non-metal or metalloid to those atoms.", "The values leave out spin–orbit coupling.", "The remaining notes are on the crystal's structure and ground state.", "The gap of a halide in r²SCAN+rVV10 is typically 25 to 35% too narrow, by our tests."], "values": {"mean_charges_e": {"Na": 0.87, "Sc": 1.92, "Sn": 1.26, "Br": -0.68}, "mean_basin_volumes_Å3": {"Na": 9.1, "Sc": 10.4, "Sn": 23.7, "Br": 38.1}}, "structure": {"cell": {"a": 7.086, "c": 12.569}, "sites": [["Na", "2c", "1/3", "2/3", 0.25], ["Sc", "2d", "2/3", "1/3", 0.25], ["Sn", "2b", 0, 0, 0], ["Br", "12i", 0.0247, 0.3645, 0.6276]], "relaxed_in": "r²SCAN+rVV10", "starting_structure": "a calculated one from the Alexandria database"}, "ground_state": {"method": "r²SCAN+rVV10", "program": "our DFT code", "energy_above_hull_meV_per_atom": 40, "magnetic_order": "none"}, "run_times": {"this_property": ["Our DFT code, r²SCAN+rVV10 single point with Bader charges (18 atoms, 75 k-points): 33 s on 4 vCPUs (Intel Xeon)."]}}